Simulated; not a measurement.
{"formula": "ZnP2", "space_group": "P2_1/c", "property": "point defect", "of": {"defect": "O on P's site", "site": ["P", "4e", 0.0766, 0.744, 0.8948]}, "method": {"name": "DD-RSH-CAM supercell at one k-point, with the atoms relaxed from where r²SCAN left them after a search in PBEsol, and corrected for its size, with r²SCAN's changes of energy in a larger supercell of 96 atoms", "program": "VASP 6.6.1, with our DFT code for the band gap and the permittivities, and pydefect 0.10.1 for the correction", "known_error": "Seventeen donors' levels were 0.19 eV from measured ones on average, but the six deeper than 0.1 eV were 0.4 off and the worst 1.7; those tests had no larger supercell and no relaxation in the hybrid."}, "notes": ["VASP then relaxed the perfect cell and three of the defect's structures in DD-RSH-CAM, on the same lattice. The perfect cell's atoms moved by up to 0.03 Å, which gained 0.17 eV, and the defect's structures were given the same moves beforehand. The valence-band top is the perfect cell's highest level, moved by r²SCAN's step from its k-point to the true top, and the gap of 1.5 eV is DD-RSH-CAM's by our DFT code. DD-RSH-CAM's share of exact exchange falls from 100% at short range to 11% at long range, which is the inverse of the crystal's electronic permittivity, and is half way between at 0.4 Å.", "Only the nearest neighbours are listed, so longer bonds may be left out. An element's sites are numbered in the order in which the structure lists them."], "caution": "Some of these results are doubtful; see the notes after them.", "values": {"host_band_gap_eV": 1.46, "stable_charges": [1, 0, -1], "transition_levels": [{"charges": "+1/0", "above_valence_band_eV": 0.36, "below_conduction_band_eV": 1.1}, {"charges": "0/-1", "above_valence_band_eV": 0.95, "below_conduction_band_eV": 0.51}], "capture_of_a_carrier": {"charge_before": -1, "captures": "hole", "zero_phonon_line_eV": 0.95, "relaxation_energy_eV": 0.39, "mean_phonon_energy_meV": 23, "huang_rhys_factor": 17.3, "classical_barrier_to_nonradiative_capture_eV": 0.2, "emission_peak_if_radiative_eV": 0.56, "emission_width_at_300_K_eV": 0.35}}, "structure": {"cell": {"a": 8.811, "b": 7.264, "c": 7.533, "beta": 102.34}, "sites": [["Zn", "4e", 0.082, 0.2471, 0.3945], ["Zn", "4e", 0.3923, 0.5962, 0.2243], ["P", "4e", 0.0766, 0.744, 0.8948], ["P", "4e", 0.2351, 0.5191, 0.44], ["P", "4e", 0.242, 0.5157, 0.9282], ["P", "4e", 0.3756, 0.573, 0.7165]], "relaxed_in": "r²SCAN", "starting_structure": "a calculated one from the Materials Project"}, "ground_state": {"method": "r²SCAN", "program": "our DFT code", "energy_above_hull_meV_per_atom": 0, "magnetic_order": "none"}, "notes_on_the_results": {"notes": ["Charges from +1 to −1 were calculated, in a supercell of 48 atoms whose images lie 10.3 Å apart. There, at one mean-value k-point, away from Γ, VASP relaxed 40 defect structures with PBEsol, and then, with r²SCAN, the best at each charge that the defect held. A relaxation stops, often at its first step in the second functional, once it is predicted to gain under 4 meV more in the first or 8 meV in the second, and that gain is counted. One that runs out of steps may have up to 50 meV left. The size correction (after Kumagai and Oba) uses a static permittivity of 9.7 to 10.9 by axis. Each of three sites of P had its own search through the charges. The numbers here are for the site P1, on which the defect costs least in r²SCAN, to within 0.05 eV, at a charge of 0. Of the four sites that P has, only three were calculated.", "With r²SCAN, VASP also relaxed the states that are stable or nearly so in a larger supercell, of 96 atoms whose images lie 12.6 Å apart, and corrected them likewise. That changed their energies by +0.05 eV at +1, +0.03 eV at 0 and +0.11 eV at −1. DD-RSH-CAM wasn't run in that cell, and its energies at those charges are given the same changes.", "As the Fermi level rises through the gap, the defect's charge goes from +1 to 0, then −1. (+1/0) lies 0.36 eV above the valence-band top and 1.10 eV below the conduction-band bottom. (0/−1) lies 0.95 eV above the valence-band top and 0.51 eV below the conduction-band bottom.", "Counting from the valence-band top, the study from r²SCAN's energies, in HSE06's gap of 1.4 eV, has (+1/0) at 0.28 eV; (0/−1) at 1.00 eV. That puts (+1/0) 1.17 eV and (0/−1) 0.44 eV below HSE06's conduction-band bottom.", "At a charge of +1, it has 2 P at 1.71 Å, where P had 2 P at 2.17 Å and 2 Zn at 2.34 Å, and lies 0.4 Å off the site. At a charge of 0, with one unpaired electron and 64% of the atoms' spin on one P, it has 1 P at 1.62 Å and 2 Zn at 2.05 to 2.08 Å, where P had 2 P at 2.17 Å and 2 Zn at 2.34 Å, and lies 0.5 Å off the site. At a charge of −1, it has 1 P at 1.62 Å and 2 Zn at 2.03 to 2.06 Å, where P had 2 P at 2.17 Å and 2 Zn at 2.34 Å, and lies 0.5 Å off the site, and one P atom has moved 1.0 Å away from the defect's site.", "The defect's own relaxation in DD-RSH-CAM gained 0.03 eV at +1, 0.03 eV at 0 and 0.04 eV at −1.", "At a charge of −1 the defect can capture a hole from the valence-band top, which frees 0.95 eV. The atoms then move, by 4.0 amu^½ Å in mass-weighted distance, and give 0.39 eV to phonons, so the emission peaks at 0.56 eV. Of that relaxation, 0.02 eV is the correction for the cell's size, mostly for the ions' polarisation beyond it. The motion and its forces are only those within the cell. By the forces that set off that motion, the phonons' mean energy is 23 meV, and so the Huang–Rhys factor is 17. That makes the band 0.22 eV wide at half its height in the cold, and 0.35 eV at 300 K. The two states' parabolas cross 0.20 eV up, which is the classical barrier to capture without light. Any error in DD-RSH-CAM's gap passes into these energies. Stiff modes rule the phonons' mean energy, so the Huang–Rhys factor is a lower bound. This hybrid's light wasn't checked against measurement.", "The levels on the other sites are only for information, and are from r²SCAN's energies in the first supercell, counted from HSE06's valence-band top. On P3 it costs 0.20 eV more in mid-gap, and has (+1/−1) at 0.40 eV. On P4 it costs 0.25 eV more in mid-gap, and has (0/−1) at 0.42 eV.", "Another form of this crystal is 1 meV per atom lower, so this one may be unstable to a distortion that this supercell can't hold.", "The remaining notes are on the crystal's structure and ground state.", "At its size, the gap in r²SCAN is typically 20 to 40% too narrow, by our tests, and can be under half the real one."]}, "run_times": {"this_property": ["Our DFT code, r²SCAN DFPT permittivity and Born charges with their ground state (24 atoms, 54 k-points, 250-point k-mesh for the density and further k-points of its own for the field's response): 6.0 min on 16 vCPUs (AMD EPYC).", "Our DFT code, RPA@r²SCAN dielectric matrix at one q-point with its ground state (24 atoms, 2 k-points, 1,965 empty bands, 150 eV screening cutoff): 67 s on 16 vCPUs (AMD EPYC).", "Our DFT code, DD-RSH-CAM single point (24 atoms, 36 k-points): 2.5 min on 32 vCPUs (AMD EPYC).", "Our DFT code, DD-RSH-CAM's screened stand-in single point with band energies (24 atoms, 36 k-points, bands at 2 k-points): 2.8 min on 32 vCPUs (AMD EPYC).", "Our DFT code, r²SCAN single point (24 atoms, 24 k-points): 12 s on 4 vCPUs (AMD EPYC).", "Our DFT code, HSE06 single point with band energies (24 atoms, 36 k-points, bands at 2 k-points): 2.0 min on 32 vCPUs (AMD EPYC).", "Our DFT code, r²SCAN single point with band energies (24 atoms, 40 k-points, bands at 4 k-points): 10 s on 16 vCPUs (AMD EPYC).", "Our DFT code, r²SCAN DFPT Γ-point phonons, permittivity and Born charges with their ground state (24 atoms, 54 k-points, 250-point k-mesh for the density and further k-points of its own for the field's response): 8.6 min on 16 vCPUs (AMD EPYC).", "pydefect, finite-size charge corrections, 41 runs: 2 to 4 s each on 4 vCPUs (AMD EPYC), summing to 99 s.", "Its runs, timed or not, include those on the perfect crystal, and the semilocal search for the defect's structures."]}}